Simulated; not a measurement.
{"formula": "Cs2NaFeCl6", "space_group": "Fm-3m", "property": "the optical frequencies, with the atoms that move in each", "method": {"name": "lattice dynamics at Γ, starting from the crystal as relaxed in optB86b-vdW", "program": "VASP 6.6.1", "run_in": "optB86b-vdW", "as_run": ["VASP calculated the vibrations at Γ from displacements in optB86b-vdW, for the relaxed crystal, in its magnetic order and averaged over that order's domains."], "in_general": "The harmonic frequencies at the zone centre of the primitive cell are calculated in the ground state's own method and magnetic order, for a metal or an insulator. They leave out the longitudinal shift, anharmonicity and the rest of the zone, so they can't show that a crystal is stable. Against 15 or more crystals' measurements, r²SCAN's and HSE06's highest frequency was typically 2 or 3% off, more if soft. Our DFT code gives the force constants, or VASP the forces on displaced atoms, from which our own scripts take them. The scripts impose the crystal's symmetry and the acoustic sum rule, and find the modes."}, "notes": ["VASP calculated the vibrations at Γ from displacements in optB86b-vdW, for the relaxed crystal, in its magnetic order and averaged over that order's domains."], "structure": {"cell": {"a": 10.289}, "sites": [["Cs", "8c", 0.25, 0.25, 0.25], ["Na", "4a", 0, 0, 0], ["Fe", "4b", 0.5, 0.5, 0.5], ["Cl", "24e", 0.2667, 0, 0]], "relaxed_in": "optB86b-vdW", "starting_structure": "a measured one from the Crystallography Open Database"}, "values": {"lowest_optical_vibration_at_Γ_in_cm⁻¹": 53, "highest_vibration_at_Γ_without_the_longitudinal_shift_in_cm⁻¹": 283}, "notes_on_the_results": {"notes": ["Optical vibrations at Γ in cm⁻¹, each with the element that has the largest share of its kinetic energy: 53 (×3, 99% Cs), 56 (×3, 100% Cl), 70 (×3, 51% Cs), 107 (×3, 100% Cl), 129 (×3, 49% Cl), 157 (×3, 99% Cl), 170 (×2, 100% Cl), 194 (×3, 52% Na), 241 (×3, 73% Cl), 283 (100% Cl). In a polar crystal these are the transverse frequencies.", "Each element's frequency in cm⁻¹, if one of its atoms moved in every primitive cell, all in step, with the other atoms held, as a root mean square over sites and directions: Cs 54, Na 163, Fe 178 and Cl 153. The root mean square of all the frequencies at Γ, with the three acoustic ones as zero, is 143 cm⁻¹."]}, "run_times": {"this_calculation": ["VASP, optB86b-vdW forces in one displaced cell for Γ phonons, 32 runs (20 atoms, spin-polarised): from 8.8 min (72 k-points) to 51 min (256 k-points) on 16 vCPUs, summing to 9.1 h."]}}